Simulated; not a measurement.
{"formula": "Ba2Se3", "space_group": "I4_1md", "property": "band gap under pressure", "method": {"name": "r²SCAN+rVV10, from cells of slightly less and more volume with the shape and atoms relaxed, at 0 K", "program": "dft", "known_error": "In our tests of r²SCAN on nine mostly stiff crystals without moments, the gap's dE/d ln V was on average 1.0 eV from the measured one and its dE/dP 7 meV per GPa, though a soft crystal's error per GPa can be many times that."}, "caution": "The crystal's structure or ground state is in some doubt; see the notes after the results.", "values": {"gap_slope_with_pressure_meV_per_GPa": -38.4, "gap_slope_with_log_volume_eV": 1.32, "least_direct_gap_slope_with_log_volume_eV": 1.33, "hydrostatic_bulk_modulus_GPa": 34.5}, "structure": {"cell": {"a": 6.135, "c": 16.841}, "sites": [["Ba", "4a", 0, 0, 0], ["Ba", "4a", 0, 0, 0.3967], ["Se", "4a", 0, 0, 0.1961], ["Se", "8b", 0, 0.3045, 0.8318]], "relaxed_in": "r²SCAN+rVV10", "starting_structure": "a calculated one from the Alexandria database"}, "ground_state": {"method": "r²SCAN+rVV10", "program": "dft", "energy_above_hull_meV_per_atom": 48, "band_gap_eV": 0.95, "magnetic_order": "none"}, "notes_on_the_results": {"notes": ["With 2% less and more volume (steps of 0.02 in ln V), and the shape and atoms relaxed, the pressure changes by +0.72 and −0.66 GPa, which is a bulk modulus of 34.5 GPa. Each 1% of volume changes a by 0.42% and c by 0.16%.", "The r²SCAN+rVV10 gap changes by −26 meV when squeezed and by +27 meV when stretched, so dE/d ln V is 1.32 eV and dE/dP is −38.4 meV per GPa.", "The gap stays direct, so the least direct gap has nearly the same slope.", "The remaining notes are on the crystal's structure and ground state.", "At its size, the gap in r²SCAN+rVV10 is typically 20 to 40% too narrow, by our tests, and can be under half the real one."]}, "run_times": {"this_property": ["r²SCAN+rVV10 relaxation in a fixed cell, 5 runs (10 atoms, 147 k-points): from 4 s (1 step) to 19 s (4 steps) on 16 vCPUs, summing to 58 s.", "r²SCAN+rVV10 single point with band energies, 3 runs (10 atoms, 32 k-points, bands at 35 k-points): 35 to 38 s each on 4 vCPUs (Intel Xeon), summing to 1.8 min.", "Together these used 23 vCPU-minutes."]}}